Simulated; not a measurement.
{"formula": "Rh2MnSn", "space_group": "Fm-3m", "property": "surface energy and work function", "of": {"face": "(1 1 1)", "terminations": ["Rh, with Sn at 0.90 Å beneath it as cut", "Mn, with Rh at 0.90 Å beneath it as cut"]}, "method": {"name": "r²SCAN on a slab", "program": "dft", "known_error": "In our r²SCAN tests on four faces of Fe and Ni, work functions were 0.25 to 1.0 eV too low, and Fe's mean surface energy matched measurement; other magnets' are untested."}, "notes": ["The slab was started in the crystal's magnetic order, and no other was tried at the face.", "The surface stress is rough: in our test on one face of a metal, it went from 0.8 to 1.9 N/m with the mesh and the thickness.", "The moments are sizes, for each element's outermost atoms, however deep those lie. Each is within a sphere whose radius is about 0.4 of its atom's shortest bond, so a change in that bond at the face changes the value by that alone.", "The cut breaks 23.6 Rh–Mn (2.71 Å), 17.7 Mn–Sn (3.13 Å), 17.7 Rh–Rh (3.13 Å) and 11.8 Rh–Sn (2.71 Å) bonds per nm², for the two new faces together.", "The slab's two sides differ, so its energy and stress are their means, and any pair of numbers is in the order of the terminations.", "The slab is bare and stoichiometric. A learned potential (PET-OMat) chose its cut and starting positions, from which r²SCAN relaxed it, with its middle held. A reconstruction may have been missed, and no other thickness was tried.", "The values leave out spin–orbit coupling.", "The remaining notes are on the crystal's structure and ground state.", "r²SCAN can give a metal moments that are too large, or that the real one lacks, and can choose the wrong order."], "structure": {"cell": {"a": 6.253}, "sites": [["Rh", "8c", 0.25, 0.25, 0.25], ["Mn", "4a", 0, 0, 0], ["Sn", "4b", 0.5, 0.5, 0.5]], "relaxed_in": "r²SCAN", "starting_structure": "a measured one from the Crystallography Open Database", "slab": {"atoms": 12, "thickness_A": 10.8, "surface_cell": {"a": 4.42, "b": 4.42, "gamma": 120.0}}}, "values": {"mean_surface_energy_J_per_m2": 1.87, "work_function_eV": [4.32, 3.77], "mean_tensile_surface_stress_averaged_over_directions_N_per_m": 1.2, "outer_atoms_move_out_from_slab_middle_A": [{"Rh": -0.31}, {"Mn": -0.1}], "moment_within_spheres_of_topmost_atoms_μB": [{"Rh": 0.19, "Mn": 3.8}, {"Rh": 0.17, "Mn": 4.21}], "their_moment_within_spheres_in_the_crystal_μB": [{"Rh": 0.52, "Mn": 4.01}, {"Rh": 0.52, "Mn": 4.01}]}, "ground_state": {"method": "r²SCAN", "program": "dft", "energy_above_hull_meV_per_atom": 0, "magnetic_order": "ferromagnetic"}, "notes_on_the_results": {"notes": ["Another cut of this face gives 1.8 J/m²."]}, "run_times": {"this_property": ["The learned potential PET-OMat, first guess at the structure, which DFT may not use (4 atoms): 7 s on 4 vCPUs (AMD EPYC).", "The learned potential PET-OMat, screening and relaxations of candidate slabs, 3 runs (at most 96 atoms): from 22 s (1 face) to 57 s (8 faces) on 16 vCPUs (AMD EPYC), summing to 1.7 min.", "r²SCAN relaxation in a fixed cell, 5 runs (spin-polarised, cell with vacuum): from 24 s (12 atoms, 81 k-points, 4 steps) to 90 s (32 atoms, 36 k-points, 4 steps) on 16 vCPUs (AMD EPYC), summing to 4.1 min.", "r²SCAN single point, 7 runs (spin-polarised): from 25 s (12 atoms, 169 k-points, cell with vacuum) to 96 s (32 atoms, 81 k-points, cell with vacuum) on 16 vCPUs (AMD EPYC), summing to 7.0 min.", "r²SCAN single point, 3 runs (4 atoms, spin-polarised): from 65 s (3,042 k-points) to 2.1 min (3,510 k-points) on 4 vCPUs (AMD EPYC), summing to 4.4 min.", "Together these used 3.7 vCPU-hours.", "These runs were for 5 cuts of its faces together."]}}